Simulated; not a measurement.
{"formula": "BaPdIn2Sn", "space_group": "I4mm", "property": "surface energy and work function", "of": {"face": "(1 1 2)", "terminations": ["Pd, with BaIn2 at 0.81 Å beneath it as cut", "Sn, with BaIn2 at 0.52 Å beneath it as cut"]}, "method": {"name": "r²SCAN on a slab", "program": "dft", "known_error": "In our r²SCAN tests, work functions were 0.2 eV too low on average and up to 0.7 (37 faces of 16 crystals), and five elements' mean surface energies within 21% of measurement; compounds' are untested."}, "notes": ["The surface stress is rough: in our test on one face of a metal, it went from 0.8 to 1.9 N/m with the mesh and the thickness.", "The cut breaks 8.7 Ba–In (3.74 to 3.89 Å), 4.3 Ba–Pd (3.72 Å), 4.3 Ba–Sn (3.56 Å), 4.3 In–In (3.38 Å), 4.3 In–Sn (3.08 Å) and 4.3 Pd–In (2.72 Å) bonds per nm², for the two new faces together.", "The slab's two sides differ, so its energy and stress are their means, and any pair of numbers is in the order of the terminations.", "The slab is bare and stoichiometric. A learned potential (PET-OMat) chose its cut and starting positions, from which r²SCAN relaxed it, with its middle held. A reconstruction may have been missed, and no other thickness was tried.", "The values leave out spin–orbit coupling."], "values": {"mean_surface_energy_J_per_m2": 0.67, "work_function_eV": [3.43, 3.85], "mean_tensile_surface_stress_averaged_over_directions_N_per_m": 0.5, "outer_atoms_move_out_from_slab_middle_A": [{"Pd": -0.57}, {"Sn": -0.02}]}, "structure": {"cell": {"a": 4.775, "c": 11.898}, "sites": [["Ba", "2a", 0, 0, 0], ["Pd", "2a", 0, 0, 0.368], ["In", "4b", 0, 0.5, 0.2578], ["Sn", "2a", 0, 0, 0.594]], "relaxed_in": "r²SCAN", "starting_structure": "a calculated one from the Open Quantum Materials Database", "slab": {"atoms": 25, "thickness_A": 14.7, "surface_cell": {"a": 6.84, "b": 6.75, "gamma": 90.0}}}, "ground_state": {"method": "r²SCAN", "program": "dft", "energy_above_hull_meV_per_atom": 0, "magnetic_order": "none"}, "run_times": {"this_property": ["The learned potential PET-OMat, first guess at the structure, which DFT may not use (5 atoms): 12 s on 4 vCPUs (AMD EPYC).", "The learned potential PET-OMat, screening and relaxations of candidate slabs, 3 runs (at most 112 atoms): from 32 s (1 face) to 3.5 min (12 faces) on 16 vCPUs (AMD EPYC), summing to 4.7 min.", "r²SCAN relaxation in a fixed cell, 5 runs (cell with vacuum): from 42 s (15 atoms, 64 k-points, 5 steps) to 3.8 min (40 atoms, 24 k-points, 5 steps) on 16 vCPUs (Intel Xeon), summing to 10 min.", "r²SCAN single point, 7 runs: from 25 s (15 atoms, 144 k-points, cell with vacuum) to 3.8 min (40 atoms, 48 k-points, cell with vacuum) on 16 vCPUs (Intel Xeon), summing to 12 min.", "r²SCAN single point, 3 runs (5 atoms): from 98 s (1,584 k-points) to 2.6 min (1,472 k-points) on 4 vCPUs (Intel Xeon), summing to 6.5 min.", "Together these used 7.5 vCPU-hours.", "These runs were for 5 cuts of its faces together."]}}